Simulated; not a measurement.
{"formula": "NbV3O10", "space_group": "P-4m2", "property": "point defect", "of": {"defect": "O vacancy", "site_is_one_of": [["O", "2g", 0, 0.5, 0.7663], ["O", "4j", 0.2278, 0, 0.7417], ["O", "4k", 0.2836, 0.5, 0.2299]]}, "method": {"name": "r²SCAN+rVV10 supercell at one k-point, searched from several starting structures in PBEsol, corrected for its size, and set against HSE06's band edges", "program": "VASP 6.6.1, with our DFT code for the band edges and the permittivity, and pydefect 0.10.1 for the correction", "known_error": "Seven anion vacancies' levels were 0.6 eV from measured ones on average; formation energies were 0.5 eV off for Schottky and Frenkel pairs, nearly all in halides, and a like calculation of neutral oxygen vacancies was 0.8 eV off."}, "notes": ["Charges from +2 to 0 were calculated, in a supercell of 84 atoms whose images lie 10.2 Å apart. There, at one mean-value k-point, away from Γ, VASP relaxed seven defect structures with PBEsol, and then, with r²SCAN+rVV10, the best at each charge that the defect held. A relaxation stops, often at its first step in the second functional, once it is predicted to gain under 4 meV more in the first or 8 meV in the second, and that gain is counted. One that runs out of steps may have up to 50 meV left. The size correction (after Kumagai and Oba) uses a static permittivity taken as 4 to over 200 by axis. In our DFT code's perturbation theory with r²SCAN a polar vibration is imaginary, at 53i cm⁻¹, so the crystal has no static permittivity of its own, and that vibration is taken as real and very soft.", "The remaining notes are on the crystal's structure and ground state.", "The gap in r²SCAN+rVV10 is typically 20 to 30% too narrow, by our tests."], "caution": "Some of these results are doubtful; see the notes after them.", "structure": {"cell": {"a": 6.606, "c": 4.111}, "sites": [["Nb", "1a", 0, 0, 0], ["V", "1b", 0.5, 0.5, 0], ["V", "2g", 0, 0.5, 0.1527], ["O", "2g", 0, 0.5, 0.7663], ["O", "4j", 0.2278, 0, 0.7417], ["O", "4k", 0.2836, 0.5, 0.2299]], "relaxed_in": "r²SCAN+rVV10", "starting_structure": "a calculated one from the Materials Project"}, "values": {"stable_charges": null, "transition_levels": null, "formation_energy_with_fermi_level_at_valence_band_top_eV": null, "formation_energy_with_fermi_level_in_mid_gap_eV": null}, "ground_state": {"method": "r²SCAN+rVV10", "program": "our DFT code", "energy_above_hull_meV_per_atom": 98, "magnetic_order": "none"}, "notes_on_the_results": {"notes": ["By its imaginary polar vibration the perfect crystal would distort at 0 K, and these numbers are for the undistorted form.", "The band edges are HSE06's, by our DFT code, 2.6 eV apart. Aligned by the mean electrostatic potential, HSE06's valence-band top lies 0.61 eV below r²SCAN+rVV10's, and its conduction-band bottom 0.54 eV above r²SCAN+rVV10's, whose gap is 1.46 eV with the supercell's settings. Unless it is said below, a deep level stays put while those edges move, so its depth changes by that edge's shift.", "The defect's levels aren't settled, since the perfect crystal itself gains by the distortion that the defect sets off.", "What follows is what came out all the same, and none of it is settled. Started from the distortion around one of the defect's states, the perfect supercell falls by 0.62 eV in PBEsol, and each state's energy may hold a gain of that kind. As the Fermi level rises through the gap, the defect's charge goes from +2 to +1, then 0. (+2/+1) lies 1.90 eV above the valence-band top and 0.71 eV below the conduction-band bottom: its electron traps itself on a single V (one with 6 O neighbours). That comes from the closed shell's own orbital, counted from the band edge, which avoids the self-interaction that spreads such a carrier. This level moves with that edge, so HSE06's shift is no part of its depth. (+1/0) isn't settled: at a charge of 0, a further electron may well be held like the one before it, but this method can't show by how much. It isn't known whether the defect can turn negative.", "At a charge of +2, its nearest V (at first 1.59 Å away) moves about 0.8 Å outwards. At a charge of +1 the defect has the trapped electron. 68% of its orbital is on one V, with 6% on one O nearby. The V's 6 bonds to O, of 1.75 to 2.06 Å, change by between −0.08 and +0.15 Å.", "Formation energy, not settled: −1.68 eV with the Fermi level in mid-gap (−4.29 eV at the valence-band top and 0.22 eV or less at the conduction-band bottom), under the conditions of growth that favour the defect most, with a chemical potential, counted from the element at 0 K, of −1.36 eV for O, in equilibrium with solid V₂O₅ from our own calculations and solid V₆O₁₃ from the Materials Project. Under the conditions that favour it least, it costs 0.26 eV more. Where the energy is below zero, the defect would form until it had moved the Fermi level. These energies put the crystal 98 meV per atom above its competing phases of other formulas, so it is taken as level with them, which narrows the chemical potentials' range or fixes them.", "At a charge of +1 the defect can capture a hole from the valence-band top, which frees 1.90 eV. Its luminescence isn't settled, since its levels aren't, so these numbers are only for information. The atoms then move, by 3.5 amu^½ Å in mass-weighted distance, and give 0.62 eV to phonons, so the emission peaks at 1.28 eV. Of that relaxation, 0.38 eV is the correction for the cell's size, mostly for the ions' polarisation beyond it. The motion and its forces are only those within the cell. By the forces that set off that motion, the phonons' mean energy is 103 meV, and so the Huang–Rhys factor is 6.0. That makes the band 0.59 eV wide at half its height in the cold, and 0.61 eV at 300 K. The two states' parabolas cross 0.66 eV up, which is the classical barrier to capture without light. Any error in HSE06's gap passes into these energies.", "It didn't settle on every site, so a lower one may have been missed."]}, "run_times": {"this_property": ["Our DFT code, r²SCAN single point, 2 runs (14 atoms): 7 s (48 k-points) and 15 s (192 k-points) on 4 vCPUs (AMD EPYC).", "Our DFT code, r²SCAN single point with band energies, 2 runs (14 atoms, 48 k-points): 9 s (bands at 3 k-points) and 16 s (bands at 60 k-points) on 4 vCPUs (AMD EPYC).", "Our DFT code, HSE06 single point (14 atoms, 54 k-points): 27 s on 16 vCPUs (AMD EPYC).", "Our DFT code, r²SCAN single point with band energies (14 atoms, 108 k-points, bands at 4 k-points): 16 s on 4 vCPUs (Intel Xeon Platinum 8175M).", "Our DFT code, r²SCAN DFPT Γ-point phonons, permittivity and Born charges with their ground state (14 atoms, 80 k-points, further k-points of its own for the field's response): 2.0 min on 4 vCPUs (Intel Xeon 6975P-C).", "pydefect, finite-size charge corrections, 11 runs: 5 to 21 s each on 4 vCPUs (Intel Xeon), summing to 91 s.", "Its runs, timed or not, include those on the perfect crystal, and any on an element, but not those behind its hull of competing phases."]}}